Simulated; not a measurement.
{"title": "On α-AlF₃(01-12) at its sixfold site, AlCl(CH₃)₂ hands one Cl to one Al atom that has 2 already, and leaves with one of the surface's halogen atoms", "sort": "barrier of a ligand exchange", "process": "A model of a step in thermal atomic layer etching. Materials and reagents are varied systematically, so this pair needn't be a known or workable etch.", "equation": "F* + AlCl(CH₃)₂ → Cl* + AlF(CH₃)₂", "notation": "A star marks what is bound to the surface. Each gas is the one written molecule, though some would condense or form dimers, as those of Al and Ga do strongly.", "surface": "α-AlF₃(01-12) at its sixfold site. The reacting atom is one of the top Al atoms, chosen for its bonds to F. Before any exchange it has 6 F as neighbours, of which 1 F is terminal. Only paths that hand the ligand to that atom were searched. It already carries 2 Cl in place of as many of the surface's F, in the lowest form that a search with the potential and DFT's relaxations found. That state may be metastable, since the learned potential met a form 0.64 eV below its own lowest, in which a ligand was no longer bonded to the reacting atom, and which DFT didn't calculate.", "series": [{"series": "On fluorides and fluorinated surfaces, AlCl(CH₃)₂ hands one Cl to a metal atom that has 2 already, and leaves with one of the surface's halogen atoms", "what_changes": "the surface", "here": "α-AlF₃(01-12) at its sixfold site"}, {"series": "On surfaces of AlF₃, AlCl(CH₃)₂ hands one Cl to a metal atom that has 2 already, and leaves with one of the surface's halogen atoms", "what_changes": "the face or the site", "here": "α-AlF₃(01-12) at its sixfold site"}, {"series": "On α-AlF₃(01-12) at its sixfold site, a reagent hands one Cl to one Al atom that has 2 already, and leaves with one of the surface's halogen atoms", "what_changes": "the reagent", "here": "AlCl(CH₃)₂"}, {"series": "On α-AlF₃(01-12) at its sixfold site, AlCl(CH₃)₂ hands one Cl after another to one Al atom", "what_changes": "the number that the atom has already", "here": 2}], "method": {"slab": "The slab was cut from the crystal, at r²SCAN+rVV10's lattice, as a stoichiometric and nonpolar one whose ending the learned potential PET-MAD chose. Both its sides were relaxed in r²SCAN+rVV10 before its lowest atoms were held. For this record DFT relaxed all but the 56 held atoms of the slab's 192 (Al₄₈Cl₂F₁₄₂), in a periodic cell of 13.87 by 13.87 Å at 88° (1.92 nm²) that is 27.5 Å high.", "dft": "Plane-wave PAW DFT, with a cutoff of 570 eV (around which the plane waves fade out), the Γ point alone, Gaussian smearing of 0.02 eV and a dipole correction. Each gas is one molecule in a box, at the same cutoff. Structures were converged on r²SCAN+rVV10's own forces, to 0.03 eV/Å unless a doubt says otherwise, by our optimiser, in which a learned potential only chooses the next point. Each energy is then a single point with a search for lower electronic states, magnetic ones included. The values in HSE06-D3(BJ), rev-vdW-DF2, RPBE and ωB97M-V are such single points on r²SCAN+rVV10's structures, and not those methods' own minima or saddles. RPBE has no dispersion term, so can put a state that dispersion binds, as it does a large adsorbed molecule, far too high.", "search": "Paths were searched with the potential PET-MAD (PET-MAD-S 1.6, learned from r²SCAN without spin), with D3(BJ) added. From 16 choices of reacting atoms it relaxed 315 poses with the bonds half made, tried to climb from 44 of them to saddles, and drove the bonds from 20 other starts, and found 30 paths, repeats included. The choices were of these sorts: Al goes to a bridging F of the same Al atom; Al goes to a bridging F that isn't bonded to that Al atom; Al goes to a terminal F that isn't bonded to that Al atom. 3 of the lowest paths were then tried in the DFT run that was kept. The record gives one that runs downhill from the gas if there is one, and otherwise the lowest, preferring those without side reactions. A lower path, or another reaction altogether, may exist. Any barrier between the gas and the path's start wasn't searched for in DFT. Where a path's products lie above its saddle, it was ranked mostly by their energy in the potential.", "warnings": "The optimiser's points go through the program's interface for dynamics, which can warn of a trajectory's energy whenever the search jumps to an unrelated structure. A real change of electronic state at a given structure shows against its single point, and is then listed as a doubt."}, "known_errors": ["This sort missed our check against the temperatures at which chlorosilanes begin to exchange Cl for F on fluoride powders, which tests only an order. Over 14 cases, the path's highest point over the free reagent in r²SCAN+rVV10 put 16 of 22 like pairs (73%) in the measured order, where the mark was 75% and chance gives 50%. No other reagent or sort of surface was tested. Si(CH₃)₄, which doesn't react, lay above SiCl₄ on 5 of the 5 fluorides that have both values, where the mark was 5 of 6. No single step's measured barrier was found.", "A search with twice the effort and another seed led DFT to a highest saddle or a product over 0.1 eV lower in 8 of 28 repeated cases (by up to 1.19 eV), and to another sort of outcome in 3. On bare oxides alone, it found a lower one in 4 of 7. A finer k-mesh changed 14 cases' energies by 0.003 eV on average (0.4% of their mean size), and by at most 0.01.", "Molecules and crystals passed our check of the changes between like cases, against measured or tabulated enthalpies, which include the vibrations that these energies lack. r²SCAN+rVV10's mean errors, with their shares of the enthalpies' mean size, were 0.17 eV (5%) for 19 sublimations of halides, 0.10 eV (9%) for 13 gaseous dimers and adducts, 0.31 eV (33%) for 9 gas reactions that each exchange two to four F for Cl (half of it from InF₃ alone) and 0.33 eV (35%) for 4 reactions that form gaseous acetylacetonates. In the first two groups its values mostly lie above the enthalpies. On r²SCAN+rVV10's structures the four shares were 4, 8, 50 and 52% in HSE06-D3(BJ); 11, 10, 39 and 46% in rev-vdW-DF2; 43, 42, 41 and 53% in RPBE; 4, 5, 35 and 24% in ωB97M-V.", "Energies are electronic ones, extrapolated to no smearing, with no zero-point, thermal or entropy terms and no spin–orbit coupling. They hold for this slab and coverage, and the slab's size wasn't varied for this case.", "No deeper bound state was searched for in this case."], "reacting_bonds": {"site_and_mechanism": "Al goes to a terminal F that isn't bonded to that Al atom", "bonds_to_form": ["Cl194–Al18", "Al193–F182"], "bonds_to_break": ["Al193–Cl194"], "bonds_free_to_break_or_stay": ["F182–Al48"]}, "outcome": "No saddle was found on this path, and the barrier is unknown. The atoms were dragged into the product's bonding, and fell out of it when they were let go. The path ends -0.00 eV from the products apart, with a force of 1.6 eV/Å, so it may rise well above them.", "values": [{"quantity": "barrier", "definition": "No saddle was found, in r²SCAN+rVV10. The other methods didn't test that.", "eV": null}, {"quantity": "adsorption energy", "definition": "The energy of the path's start less that of the reactants apart. It's negative where the gas binds. That state is a chemically bound adduct, with Al193–F182 formed. Only places near the reacting sites were searched.", "eV": {"r²SCAN+rVV10": -2.28, "HSE06-D3(BJ)": -2.21, "rev-vdW-DF2": -1.96, "RPBE": -0.98, "ωB97M-V": -2.23}, "agreement": "The slab's 4 methods with dispersion agree on the sign, and span 0.32 eV, or 14% of r²SCAN+rVV10's value. RPBE, without dispersion, has the same sign as r²SCAN+rVV10."}, {"quantity": "reaction energy", "definition": "The energy of the products apart less that of the reactants apart. It's negative where the step releases energy. The surface after was relaxed from this path's end, and may not be in its lowest form.", "eV": {"r²SCAN+rVV10": 0.15, "HSE06-D3(BJ)": 0.11, "rev-vdW-DF2": 0.12, "RPBE": 0.24, "ωB97M-V": 0.1}, "agreement": "The slab's 4 methods with dispersion agree on the sign, and span 0.05 eV, or 33% of r²SCAN+rVV10's value. RPBE, without dispersion, has the same sign as r²SCAN+rVV10."}], "notes": ["Once the gas had left, the ligand moved to another atom, from Al18 to Al48.", "DFT also converged a saddle of a proposed path, at -1.62 eV from the reactants apart, which isn't on the path that is given.", "DFT's first path had to be dragged to its end, at +0.14 eV from the reactants apart in r²SCAN+rVV10, and left the barrier unknown. It then tried the proposed paths that have saddles. That gave a path whose saddles and end reach -0.35 eV, and whose reaction energy is +0.15 eV. It may have had no saddle, or a higher start. It was less sound or not clearly better, so this record gives the first. The first's reaction energy is +0.15 eV."], "states": {"about": "All of these are r²SCAN+rVV10's, unless a key names another method. An atom's number is its place in the cell, and a bonded neighbour is any atom within about 1.3 times the sum of the covalent radii, which at a saddle can be a mere contact. Energies count from the surface before the step, with any arriving gas far away. A slab's gap and edges are those of the whole thin slab at its k-points, surface states and underside included, so they aren't the material's own. Where a molecule has no bound empty level, its LUMO is a state of its box. The dipole is the whole cell's, and is positive where its positive end is on top.", "in_order": [{"state": "the surface before the step", "is": "a minimum", "lengths_Å": {"F182–Al48": 1.66}, "bonded_neighbours_Å": {"Al18": "F104 1.78, F65 1.80, F105 1.84, F61 1.87, Cl192 2.30, Cl191 2.34", "Al48": "F182 1.66, F166 1.84, F171 1.84, F79 1.86, F175 1.87, F159 1.89", "F182": "Al48 1.66"}, "bader_charges_e": {"Al18": 2.61, "Al48": 2.66, "F182": -0.87}, "gap_eV": {"r²SCAN+rVV10": 6.25, "HSE06-D3(BJ)": 7.2}, "band_edges_from_the_vacuum_eV": {"r²SCAN+rVV10": {"highest_filled": -9.47, "lowest_empty": -3.22}, "HSE06-D3(BJ)": {"highest_filled": -10.18, "lowest_empty": -2.98}}, "dipole_e_Å": 0.25}, {"state": "the arriving gas", "is": "a molecule of AlC₂H₆Cl", "lengths_Å": {"Al193–Cl194": 2.11}, "bonded_neighbours_Å": {"Al193": "C199 1.94, C195 1.94, Cl194 2.11", "Cl194": "Al193 2.11"}, "bader_charges_e": {"Al193": 2.36, "Cl194": -0.85}, "homo_lumo_gap_eV": {"r²SCAN+rVV10": 5.82, "HSE06-D3(BJ)": 6.49}}, {"state": "the path's start", "is": "a minimum", "energy_eV": -2.28, "lengths_Å": {"Cl194–Al18": 4.37, "Al193–F182": 1.83, "Al193–Cl194": 2.3, "F182–Al48": 1.77}, "bonded_neighbours_Å": {"Al18": "F65 1.76, F104 1.78, F105 1.83, F61 1.86, Cl192 2.29, Cl191 2.40", "Al48": "F182 1.77, F175 1.79, F166 1.81, F79 1.82, F171 1.82, F159 1.82", "F182": "Al48 1.77, Al193 1.83", "Al193": "F182 1.83, C199 1.93, C195 1.94, Cl194 2.30", "Cl194": "Al193 2.30, Al47 2.31"}, "bader_charges_e": {"Al18": 2.61, "Al48": 2.66, "F182": -0.91, "Al193": 2.43, "Cl194": -0.83, "sum over the atoms from the gas": 0.1}, "gap_eV": {"r²SCAN+rVV10": 4.4, "HSE06-D3(BJ)": 5.28}, "dipole_e_Å": 0.64, "other_bonds_since_the_reactants": "Al47–Cl194 formed"}, {"state": "the path's end", "is": "no minimum, but the point to which the atoms were dragged", "energy_eV": 0.14, "lengths_Å": {"Cl194–Al18": 2.72, "Al193–F182": 1.76, "Al193–Cl194": 3.63, "F182–Al48": 1.83}, "other_bonds_since_the_reactants": "Al47–Cl194 formed"}, {"state": "the surface after the step", "is": "a minimum", "lengths_Å": {"Cl194–Al18": 4.79}, "bonded_neighbours_Å": {"Al18": "F104 1.78, F65 1.80, F105 1.84, F61 1.87, Cl192 2.30, Cl191 2.34", "Al48": "F166 1.83, F171 1.84, F79 1.85, F175 1.87, F159 1.90, Cl194 2.14", "Cl194": "Al48 2.14"}, "bader_charges_e": {"Al18": 2.61, "Al48": 2.63, "Cl194": -0.81}, "gap_eV": {"r²SCAN+rVV10": 5.31, "HSE06-D3(BJ)": 6.23}, "band_edges_from_the_vacuum_eV": {"r²SCAN+rVV10": {"highest_filled": -8.56, "lowest_empty": -3.24}, "HSE06-D3(BJ)": {"highest_filled": -9.23, "lowest_empty": -2.99}}, "dipole_e_Å": 0.23, "other_bonds_since_the_reactants": "Al48–Cl194 formed"}, {"state": "the leaving gas", "is": "a molecule of AlC₂H₆F", "lengths_Å": {"Al193–F182": 1.66}, "bonded_neighbours_Å": {"F182": "Al193 1.66", "Al193": "F182 1.66, C195 1.94, C199 1.94"}, "bader_charges_e": {"F182": -0.89, "Al193": 2.41}, "homo_lumo_gap_eV": {"r²SCAN+rVV10": 6.15, "HSE06-D3(BJ)": 6.7}}]}, "structures": {"about": "Positions in Å of the reacting groups and the atoms that hold them, with the vacuum along +z. The minima and saddles are r²SCAN+rVV10's. The slab is periodic in its plane, so two bonded atoms may be printed a cell apart.", "the path's start": "Al18 10.92 0.65 14.80; Al47 14.36 0.38 14.75; Al48 14.18 -3.12 14.80; F61 10.92 -0.11 13.10; F65 12.60 0.12 14.94; F79 12.41 -2.85 14.46; F104 11.23 2.14 13.87; F105 9.10 0.72 14.65; F159 14.42 -3.52 13.03; F166 15.95 -3.40 15.07; F171 13.84 -4.88 15.13; F175 14.54 -1.40 14.43; F182 13.93 -2.79 16.51; Cl191 10.50 -1.39 16.01; Cl192 11.10 2.16 16.52; Al193 14.70 -1.99 17.97; Cl194 14.65 0.12 17.03; C195 16.53 -2.63 18.07; H196 16.64 -3.65 17.70; H197 17.23 -1.98 17.53; H198 16.88 -2.64 19.10; C199 13.36 -2.00 19.36; H200 13.34 -2.95 19.91; H201 13.56 -1.22 20.11; H202 12.36 -1.83 18.97", "the surface after the step": "Al18 10.93 0.63 14.81; Al47 14.32 0.43 14.51; Al48 14.15 -3.07 14.91; F61 10.99 -0.12 13.09; F65 12.65 0.15 15.01; F79 12.39 -2.82 14.39; F104 11.25 2.12 13.88; F105 9.11 0.72 14.58; F159 14.41 -3.46 13.07; F166 15.95 -3.38 15.08; F171 13.83 -4.87 15.11; F175 14.55 -1.32 14.40; Cl191 10.48 -1.35 15.97; Cl192 11.08 2.14 16.53; Cl194 13.82 -2.53 16.95"}, "run_times": ["search for low forms with the learned potential PET-MAD and D3(BJ), 3 runs (192 atoms): 1,493 to 2,279 s each on 16 vCPUs (AMD EPYC, Intel Xeon).", "r²SCAN+rVV10 relaxation, with the learned potential PET-MAD choosing the steps, 12 runs (192 to 202 atoms): 77 to 456 s each on 16 vCPUs (AMD EPYC, Intel Xeon).", "r²SCAN+rVV10 single point, with a search for lower electronic states, 17 runs (192 to 202 atoms): 85 to 365 s each on 16 vCPUs (AMD EPYC, AMD EPYC 9755, Intel Xeon, Intel Xeon 6975P-C, Intel Xeon Platinum 8488C).", "search for a molecule's low forms with the learned potential OrbMol-v2, 2 runs (10 atoms): 18 to 21 s each on 8 vCPUs (AMD EPYC).", "search for the step's paths with the learned potential PET-MAD and D3(BJ) (202 atoms): 9,103 s on 16 vCPUs (Intel Xeon).", "r²SCAN+rVV10 relaxation of a molecule in the DFT code, with the learned potential PET-MAD choosing the steps, 4 runs (10 atoms): 19 to 52 s each on 8 vCPUs (AMD EPYC, Intel Xeon).", "r²SCAN+rVV10 single point of a molecule in the DFT code, with a search for lower electronic states, 6 runs (10 atoms): 26 to 66 s each on 8 vCPUs (AMD EPYC, Intel Xeon).", "r²SCAN+rVV10 search for saddles and their ends in the DFT code, with the learned potential PET-MAD choosing the steps, 2 runs (202 atoms): 1,690 to 4,994 s each on 16 vCPUs (Intel Xeon).", "rev-vdW-DF2 single point of a molecule in the DFT code, with a search for lower electronic states, 5 runs (10 atoms): 18 to 81 s each on 8 vCPUs (AMD EPYC, Intel Xeon).", "RPBE single point of a molecule in the DFT code, with a search for lower electronic states, 5 runs (10 atoms): 11 to 41 s each on 8 vCPUs (AMD EPYC, Intel Xeon).", "HSE06-D3(BJ) single point of a molecule in the DFT code, with a search for lower electronic states, 5 runs (10 atoms): 29 to 86 s each on 8 vCPUs (AMD EPYC, Intel Xeon).", "ωB97M-V single point of a molecule in the DFT code, with a search for lower electronic states, 3 runs (10 atoms): 50 to 204 s each on 8 vCPUs (AMD EPYC, Intel Xeon).", "rev-vdW-DF2 single point, with a search for lower electronic states, 4 runs (192 atoms): 57 to 126 s each on 16 vCPUs (AMD EPYC, Intel Xeon).", "RPBE single point, with a search for lower electronic states, 4 runs (192 atoms): 40 to 176 s each on 16 vCPUs (AMD EPYC, Intel Xeon).", "HSE06-D3(BJ) single point, with a search for lower electronic states (192 atoms): 623 s on 16 vCPUs (Intel Xeon 6975P-C).", "ωB97M-V single point, with a search for lower electronic states (192 atoms): 3,460 s on 16 vCPUs (Intel Xeon).", "rev-vdW-DF2 single points on 2 structures in the DFT code, with a search for lower electronic states (202 atoms): 221 s on 16 vCPUs (Intel Xeon).", "RPBE single points on 2 structures in the DFT code, with a search for lower electronic states (202 atoms): 307 s on 16 vCPUs (Intel Xeon).", "HSE06-D3(BJ) single points on 2 structures in the DFT code, with a search for lower electronic states (202 atoms): 41 s on one H100.", "ωB97M-V single points on 2 structures in the DFT code, with a search for lower electronic states (202 atoms): 94 s on one H100.", "r²SCAN+rVV10 force constants by finite differences in the DFT code, 8 runs (192 to 202 atoms): 1,227 to 3,712 s each on 16 vCPUs (AMD EPYC, Intel Xeon).", "r²SCAN+rVV10 force constants by finite differences in the DFT code, 4 runs (10 atoms): 108 to 744 s each on 8 vCPUs (AMD EPYC, Intel Xeon).", "rev-vdW-DF2 single points on 4 structures in the DFT code, with a search for lower electronic states (202 atoms): 1,027 s on 16 vCPUs (Intel Xeon).", "RPBE single points on 4 structures in the DFT code, with a search for lower electronic states (202 atoms): 752 s on 16 vCPUs (Intel Xeon).", "HSE06-D3(BJ) single points on 4 structures in the DFT code, with a search for lower electronic states (202 atoms): 78 s on one H100.", "ωB97M-V single points on 4 structures in the DFT code, with a search for lower electronic states (202 atoms): 197 s on one H100.", "HSE06-D3(BJ) single point, with a search for lower electronic states, 3 runs (192 atoms): 16 to 19 s each on one H200.", "ωB97M-V single point, with a search for lower electronic states, 3 runs (192 atoms): 45 to 48 s each on one H200.", "r²SCAN+rVV10 relaxation of a molecule in the DFT code, with the learned potential OrbMol-v2 choosing the steps, 2 runs (10 atoms): 19 to 28 s each on 16 vCPUs (AMD EPYC).", "a run of the DFT code that needed more memory, 2 runs (10 atoms): 33 to 49 s each on 8 vCPUs (AMD EPYC).", "ωB97M-V single point of a molecule in the DFT code, with a search for lower electronic states, 2 runs (10 atoms): 17 to 19 s each on one H200."]}